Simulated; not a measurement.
{"formula": "YGeS3", "space_group": "P2_1/c", "property": "effective masses", "method": {"name": "r²SCAN without spin–orbit coupling or phonons, as the bare bands' conductivity masses, averaged over each edge's carriers at 300 K", "program": "The DFT code and BoltzTraP2 26.3.1", "known_error": "In our tests against HSE06 with spin–orbit coupling, r²SCAN's mean masses were 8% off for the electrons of 12 semiconductors and 13% off for the holes of nine, which were mostly too light."}, "notes": ["A carrier's mass is the harmonic mean over directions.", "The distance to the next band is the least at one k-point, among the states within 0.1 eV of the edge.", "Coordinates of k are in the reciprocal axes of the conventional cell.", "The remaining notes are on the crystal's structure and ground state.", "The gap in r²SCAN is typically 20 to 30% too narrow, by our tests."], "values": {"electron_mass_mₑ": 1.8, "electron_masses_by_direction_mₑ": {"at 5° from [10−1]": 0.9, "along b": 3.0, "at 26° from the normal to the bc plane": 5.0}, "electron_density_of_states_mass_mₑ": 2.8, "effective_density_of_conduction_states_at_300_K_per_cm3": 1.2e+20, "conduction_bottom_at": "zone-boundary point k = (0.5, 0, 0)", "distance_to_the_next_conduction_band_eV": 0.16, "hole_mass_mₑ": 1.0, "hole_masses_by_direction_mₑ": {"at 26° from the normal to the bc plane": 0.66, "at 6° from [10−1]": 0.88, "along b": 3.7}, "hole_density_of_states_mass_mₑ": 1.5, "effective_density_of_valence_states_at_300_K_per_cm3": 4.6e+19, "valence_top_at": "Γ", "distance_to_the_next_valence_band_eV": 0.21}, "structure": {"cell": {"a": 6.556, "b": 7.114, "c": 11.423, "beta": 123.08}, "sites": [["Y", "4e", 0.2056, 0.1228, 0.2579], ["Ge", "4e", 0.1508, 0.6104, 0.0683], ["S", "4e", 0.0752, 0.1682, 0.9188], ["S", "4e", 0.277, 0.6977, 0.9326], ["S", "4e", 0.4275, 0.03, 0.7632]], "relaxed_in": "r²SCAN", "starting_structure": "a calculated one from the Alexandria database"}, "ground_state": {"method": "r²SCAN", "program": "dft", "energy_above_hull_meV_per_atom": 65, "magnetic_order": "none"}, "run_times": {"this_property": ["r²SCAN single point with band energies, 6 runs (20 atoms, 24 k-points): from 12 s (bands at 40 k-points) to 47 s (bands at 320 k-points) on 16 vCPUs (AMD EPYC), summing to 2.6 min.", "r²SCAN single point with band energies (20 atoms, 24 k-points, bands at 2 k-points): 11 s on 4 vCPUs (AMD EPYC).", "BoltzTraP2, band interpolation and Boltzmann transport (20 atoms, 5 bands, 661 irreducible k-points): 25 s on 4 vCPUs (AMD EPYC).", "Together these used 44 vCPU-minutes."]}}